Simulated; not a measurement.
{"formula": "C8H20BNaO4", "space_group": "P2_12_12", "property": "lattice thermal conductivity", "of": {"temperature_K": 600}, "method": {"name": "the phonons' Boltzmann equation with three-phonon, four-phonon and isotope scattering, and wave-like tunnelling between branches, on forces from r²SCAN+rVV10", "program": "The DFT code, phono3py 4.13 and FourPhonon 1.3, with our own scripts for the force constants", "known_error": "In our tests near 300 K, some in PBEsol, crystals that were too anharmonic for this method or had imaginary modes came out at 0.3 to 4 times the measured value."}, "notes": ["An element's sites are numbered in the order in which the structure lists them.", "Wavevectors q are in the reciprocal axes of the conventional cell.", "The remaining notes are on the crystal's structure and ground state.", "The gap in r²SCAN+rVV10 is typically 20 to 30% too narrow, by our tests."], "caution": "Some of these results are doubtful; see the notes after them.", "values": {"conductivity_W_per_m_K": null}, "structure": {"cell": {"a": 7.314, "b": 14.923, "c": 5.731}, "sites": [["Na", "2a", 0, 0, 0.2377], ["H", "4c", 0.0425, 0.3021, 0.0833], ["H", "4c", 0.0773, 0.1865, 0.7308], ["H", "4c", 0.1181, 0.3743, 0.8584], ["H", "4c", 0.0826, 0.6292, 0.5438], ["H", "4c", 0.1166, 0.4533, 0.2463], ["H", "4c", 0.1252, 0.7376, 0.43], ["H", "4c", 0.2378, 0.1953, 0.341], ["H", "4c", 0.2301, 0.8724, 0.6429], ["H", "4c", 0.2683, 0.2927, 0.9747], ["H", "4c", 0.2537, 0.1163, 0.8349], ["B", "2a", 0, 0, 0.7371], ["C", "4c", 0.1596, 0.34, 0.0184], ["C", "4c", 0.1795, 0.1367, 0.6765], ["C", "4c", 0.1899, 0.6772, 0.4989], ["C", "4c", 0.227, 0.4069, 0.1969], ["O", "4c", 0.0923, 0.0617, 0.5759], ["O", "4c", 0.1251, 0.9549, 0.8992]], "relaxed_in": "r²SCAN+rVV10", "starting_structure": "a measured one from the Crystallography Open Database"}, "ground_state": {"method": "r²SCAN+rVV10", "program": "dft", "energy_above_hull_meV_per_atom": 108, "magnetic_order": "none"}, "notes_on_the_results": {"notes": ["The conductivity isn't settled, since at 600 K the calculated widths of its phonons are on average 72.1% of their frequencies, counting none as over 100%, and we trust this perturbation theory only up to 8%. Without four-phonon scattering, whose calculated rates are unsure once they are so high, the mean width would be 24.2%. The fitted force constants give no imaginary phonon.", "Much of the heat would pass by tunnelling between modes, which this method overestimates in a crystal of weakly bound layers, chains or molecules. The solution itself came to 10.9 W/(m K), as a mean over directions. That and the figures below may be far off, and count as no values. In our tests, crystals that were too anharmonic mostly came out at 0.4 to 0.9 times their measured conductivities, but CuI at 4 times. The force constants were fitted to the forces in 70 randomly displaced supercells, with Born charges found by perturbation theory with r²SCAN.", "By direction, the solution came to 11.2 W/(m K) along a, 11.4 along b and 10.1 along c. The lowest isn't settled, since much of it is tunnelling between modes, which this method overestimates across weakly bound layers or chains. The middle principal value, 11.2, may be too high, since 100% of it is tunnelling between modes, which this method overestimates across weakly bound chains or molecules.", "The heat capacity is 2.58 MJ/(m³ K). In displacements as large as classical thermal motion's, the cubic forces are 19% of the harmonic ones. The strongest bonds set that figure, which says little of a loosely held atom. Over all the modes, most of which carry little heat, the phonons' widths are on average 72.1% of their frequencies, and would be 24.2% without four-phonon scattering. Four-phonon collisions make 79% of the scattering of those that carry the heat.", "Half of the heat is carried by phonons below 355 cm⁻¹, and nine tenths below 1091, in a spectrum that reaches 3103 and whose widest gap runs from 1522 to 2950. Half is carried by free paths of over 0.03 nm, in modes that hold 2.1% of the heat capacity. Half is carried by phonons that are faster than 0.93 km/s, and half by those that live longer than 0.03 ps. These medians follow whichever modes still carry the heat, so more scattering can raise them.", "By frequency, in steps of 200 cm⁻¹ from zero, the shares of the heat are 44, 16, 8, 1, 1 and 25%, with 5% above 1200. By branch, counted from the lowest at each wavevector, the first 6 carry 5, 9, 7, 1, 1 and 0%, and the other 198 together 77%.", "These are the 8 modes with the largest shares of the heat on this mesh of 45 wavevectors, each with its number of equivalent wavevectors, its frequency, speed and lifetime, and their joint share: branch 2 at q = (0, 0, 1/5), ×2, 22 cm⁻¹, 1.1 km/s, 0.14 ps, 6.2%; branch 8 at q = (0, 0, 1/5), ×2, 59 cm⁻¹, 2.9 km/s, 0.02 ps, 5.1%; branch 56 at q = (0, 0, 1/5), ×2, 361 cm⁻¹, 1.5 km/s, 0.10 ps, 4.3%; branch 3 at q = (0, 1/3, 1/5), ×4, 31 cm⁻¹, 2.0 km/s, 0.02 ps, 3.8%; branch 95 at q = (0, 1/3, 1/5), ×4, 1089 cm⁻¹, 1.5 km/s, 0.07 ps, 3.6%; branch 11 at q = (0, 1/3, 1/5), ×4, 69 cm⁻¹, 2.0 km/s, 0.02 ps, 3.5%; branch 89 at q = (0, 1/3, 1/5), ×4, 1014 cm⁻¹, 1.1 km/s, 0.08 ps, 2.5%; branch 61 at q = (0, 1/3, 1/5), ×4, 425 cm⁻¹, 0.94 km/s, 0.07 ps, 2.2%. The modes nearest Γ also stand for the longer waves that the mesh misses, so their shares, and those of the lowest frequencies, depend on the mesh. The four-phonon rates are sampled at random, so the lifetime and share of a mode that is scattered mostly that way can be far off.", "It would be the same without four-phonon scattering, the same with one isotope of each element, and the same by relaxation times, which treat every collision as resisting the flow. Tunnelling between modes gives 100% of it, or 11 W/(m K), which is left out of the shares of the heat above. In grains of 100 nm, whose walls scatter every phonon, it is 10.9 W/(m K), or 100% as much. That includes 11 W/(m K) of tunnelling, which was calculated again with the walls' scattering added to the modes' widths. Of the heat in those grains, tunnelling aside, half is carried below 355 cm⁻¹ and nine tenths below 1091, and the lowest three branches carry 21%. Tunnelling isn't calculated again for the mean values without four-phonon scattering and with one isotope of each element, but is held at 11 W/(m K).", "By the fitted force constants, the lowest optical mode at Γ is 23 cm⁻¹, with 39% of its kinetic energy on C (13% on C3), 29% on O (16% on O1 and 13% on O2), 16% on Na and 11% on H; and the lowest mode of the waves that double the cell, at q = (0, 0, 1/2), is 11 cm⁻¹, with 50% of its kinetic energy on C (20% on C1 and 12% on C3), 20% on O (14% on O1), 16% on H and 11% on Na. Under 40 cm⁻¹ the fit can be off by tens of cm⁻¹, and can hide a weak instability. A mode can be low because its atoms are heavy, so these shares needn't show which atom is held most loosely.", "At 600 K its phonons are strongly damped. Heat then also shifts their frequencies, which is left out, and can change the value by a third or more. The crystal is taken as perfectly ordered, and any mixing of its elements on one kind of site, as in a solid solution, would usually lower the conductivity, and greatly if their masses differ widely. The widths and the four-phonon share may be too high, and the conductivity too low, since the crystal has stiff bonds, with phonons up to 3103 cm⁻¹, and where such bonds swing, as in a molecular ion, this method can overstate four-phonon scattering. Hydrogen's zero-point motion is large, and its effect on the force constants is left out. In our test, r²SCAN gave LiH 1.5 times its measured conductivity, and NaH 3 times a pressed pellet's.", "Its harmonic spectrum, by frozen waves, leaves it unsettled whether any mode is imaginary. The lowest came out at 12i cm⁻¹ at q = (0, 0, 1/2).", "The remaining notes are on the crystal's structure and ground state.", "Its volume ends 7% smaller than in the measured structure from which it began. The calculation leaves out thermal and zero-point expansion."]}, "run_times": {"this_property": ["Drawing of randomly displaced supercells: 16 s on 4 vCPUs (AMD EPYC).", "r²SCAN+rVV10 single point, 74 runs: from 5 s (272 atoms, 1 k-point) to 69 s (340 atoms, 3 k-points) on 16 vCPUs, summing to 29 min.", "r²SCAN DFPT permittivity and Born charges with their ground state (68 atoms, 18 k-points, further k-points of its own for the field's response): 32 s on 16 vCPUs (Intel Xeon).", "phono3py and FourPhonon, phonon Boltzmann transport with three-phonon scattering and randomly sampled four-phonon processes, after a fit of force constants to given forces (68 atoms, 45 three-phonon q-points): 37 min on 32 vCPUs (Intel Xeon).", "Together these used 27 vCPU-hours."]}}